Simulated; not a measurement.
{"formula": "BaAg2GeSe4", "space_group": "I222", "property": "point defect", "of": {"defect": "Sr on Ag's site"}, "method": {"name": "r²SCAN+rVV10 supercell at one k-point, searched from several starting structures in PBEsol, corrected for its size, and set against HSE06's band edges", "program": "VASP 6.6.1, with our DFT code for the band edges and the permittivity, and pydefect 0.10.1 for the correction", "known_error": "Twenty donors' levels were 0.15 eV from measured ones on average, but the seven deeper than 0.1 eV were 0.4 off and the worst 1.4; formation energies were 0.5 eV off for Schottky and Frenkel pairs, nearly all in halides, and a like calculation of neutral oxygen vacancies was 0.8 eV off."}, "notes": ["This Sr has its usual valence at a charge of +1, so at −1 the last electrons may be trapped on the host's atoms beside it. Only the nearest neighbours are listed, so longer bonds may be left out.", "The remaining notes are on the crystal's structure and ground state.", "r²SCAN+rVV10 puts Cu's and Ag's filled d levels too high, so such a compound's gap is typically 0.6 to 1.1 eV too narrow, and can close."], "caution": "Some of these results are doubtful; see the notes after them.", "values": {"host_band_gap_eV": 0.92, "stable_charges": [1, -1], "further_charges_may_be_stable": true, "transition_levels": [{"charges": "+1/-1", "above_valence_band_eV": 0.78, "below_conduction_band_eV": 0.14}], "formation_energy_with_fermi_level_at_valence_band_top_eV": {"+1": 1.14, "-1": 2.71}, "formation_energy_with_fermi_level_in_mid_gap_eV": 1.6, "growth_for_these_energies": {"favours_the_defect": "most", "chemical_potentials_from_elements_at_0_K_eV": {"Sr": -4.23, "Ag": 0.0}, "in_equilibrium_with": ["elemental Ag", "solid Ba₂GeSe₄ from the Materials Project", "solid SrSe from the Materials Project", "solid Sr₂Ge₂Se₅ from the Materials Project"]}}, "structure": {"cell": {"a": 7.05, "b": 7.276, "c": 8.221}, "sites": [["Ag", "4i", 0, 0, 0.3148], ["Ba", "2b", 0.5, 0, 0], ["Ge", "2d", 0, 0.5, 0], ["Se", "8k", 0.1927, 0.3081, 0.8377]], "relaxed_in": "r²SCAN+rVV10", "starting_structure": "a measured one from the Crystallography Open Database"}, "ground_state": {"method": "r²SCAN+rVV10", "program": "our DFT code", "energy_above_hull_meV_per_atom": 0, "magnetic_order": "none"}, "notes_on_the_results": {"notes": ["Charges from +1 to −1 were calculated, in a supercell of 48 atoms whose images lie 11.0 Å apart. There, at one mean-value k-point, away from Γ, VASP relaxed ten defect structures with PBEsol, and then, with r²SCAN+rVV10, the best at each charge that the defect held. A relaxation stops, often at its first step in the second functional, once it is predicted to gain under 4 meV more in the first or 8 meV in the second, and that gain is counted. One that runs out of steps may have up to 50 meV left. The size correction (after Kumagai and Oba) uses a static permittivity of 10.3 to 14.1 by axis, from our DFT code's perturbation theory with r²SCAN. That functional gives this crystal a direct gap of only 0.42 eV, so the permittivity is a rough one, from a coarse k-mesh that avoids the points of high symmetry.", "Aligned by the mean electrostatic potential, HSE06's valence-band top lies 0.30 eV below r²SCAN+rVV10's, and its conduction-band bottom 0.24 eV above r²SCAN+rVV10's, whose gap is 0.38 eV with the supercell's settings. Unless it is said below, a deep level stays put while those edges move, so its depth changes by that edge's shift.", "The level (+1/−1) is where those two charges cross, but the charge 0 may be stable between them, since the search for a trapped electron found only one that has at most a quarter of its orbital on any one atom, and whose depth this method can't give. The charge of −1 may not be stable at all, since the state at a charge of 0 may lie lower.", "At a charge of +1, it has 6 Se at 2.92 to 3.27 Å and 1 Ag at 3.41 Å, where Ag had 4 Se at 2.58 to 2.91 Å and 1 Ag at 3.05 Å, and lies 0.5 Å off the site, and one Ag atom has moved 0.9 Å away from the defect's site. At a charge of −1, it has 6 Se at 2.92 to 3.21 Å, where Ag had 4 Se at 2.58 to 2.91 Å and 1 Ag at 3.05 Å, and lies 1.8 Å off the site.", "These further numbers aren't settled. A state at a charge of 0 isn't counted, since a carrier might trap itself more deeply. If it is counted, then by r²SCAN+rVV10's own states, at +1, 0 and −1, (+1/0) lies 0.08 eV inside the conduction band. A carrier in a wide orbital is counted from its band edge there, and moves with it from r²SCAN to HSE06. The energy of an electron in a wide orbital depends on the cell. At its one k-point, the perfect crystal's lowest empty level lies 0.48 eV above the conduction-band bottom. At a charge of 0 the search for a trapped electron found one that is bound by 0.17 eV, but only 24% of it lies on its leading atom. The distortion that traps the electron costs 0.49 eV, so that its light would peak at 0.26 eV."]}, "run_times": {"this_property": ["Our DFT code, r²SCAN single point, 2 runs (8 atoms): 8 s (4×4×4 k-mesh) and 15 s (192 k-points) on 4 vCPUs (AMD EPYC).", "Our DFT code, r²SCAN single point with band energies, 3 runs (8 atoms): from 12 s (108 k-points, bands at 4 k-points) to 30 s (108 k-points, bands at 95 k-points) on 4 vCPUs (AMD EPYC), summing to 55 s.", "Our DFT code, HSE06 single point with band energies (8 atoms, 4×4×4 k-mesh, bands at 1 k-point): 70 s on 16 vCPUs (AMD EPYC).", "Our DFT code, HSE06 single point (8 atoms, 4×4×4 k-mesh): 31 s on 16 vCPUs (AMD EPYC).", "Our DFT code, r²SCAN DFPT permittivity and Born charges with their ground state (8 atoms, 45 k-points): 7.3 min on 4 vCPUs (AMD EPYC).", "Our DFT code, r²SCAN DFPT Γ-point phonons with their ground state (8 atoms, 45 k-points): 8.6 min on 16 vCPUs (AMD EPYC).", "pydefect, finite-size charge corrections, 15 runs: 2 to 3 s each on 4 vCPUs, summing to 31 s.", "Its runs, timed or not, include those on the perfect crystal, and any on an element, but not those behind its hull of competing phases."]}}